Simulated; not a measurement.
{"formula": "ZnGeP2", "space_group": "I-42d", "property": "second-order optical susceptibility", "method": {"name": "r²SCAN perturbation theory to third order, for the electrons at low frequency with the ions held", "program": "The DFT code, with our own scripts for the figures over directions", "known_error": "In our tests on CdTe, ZnGeP₂, GaAs and ZnO, whose gaps in r²SCAN are under 1.5 eV, the largest entries were 1.2, 1.2, 1.35 and 3.2 times those measured with infrared light (ZnO's by Zu et al., arXiv:2304.14532), and a smaller entry was far rougher."}, "notes": ["The response has local fields but no excitons, and keeps r²SCAN's own gap, which is about 1.5 eV on its k-mesh, though a mesh can miss the band edges.", "d is half of χ⁽²⁾, in Voigt's notation with x, y and z along a, b and c. Symmetry, and Kleinman's at low frequency, gives the entries that aren't listed, and all change sign in the inverted crystal.", "A powder's d is Kurtz and Perry's root mean square over orientations, which ignores phase matching. The largest d is a size, without its sign.", "Miller's ratio is the powder's d over the cube of the mean linear susceptibility.", "A direction in square brackets is a lattice vector's.", "The remaining notes are on the crystal's structure and ground state.", "The gap in r²SCAN is typically 20 to 30% too narrow, by our tests."], "caution": "Some of these results are doubtful; see the notes after them.", "structure": {"cell": {"a": 5.447, "c": 10.73}, "sites": [["Zn", "4a", 0, 0, 0], ["Ge", "4b", 0, 0, 0.5], ["P", "8d", 0.2542, 0.25, 0.125]], "relaxed_in": "r²SCAN", "starting_structure": "a measured one from the Crystallography Open Database"}, "values": {"powder_d_pm_per_V": 70.3, "largest_d_with_pump_and_harmonic_polarised_alike_pm_per_V": 96.0, "light_polarised_for_that_d": "along [221]", "d_pm_per_V": {"d14": 83.1}, "refractive_indices_for_light_polarised": {"across c": 3.239, "along c": 3.277}, "miller_ratio_pm_per_V": 0.08}, "measured": ["Measured: refractive index 3.1174 (single crystal, at 4700 nm, in the basal plane).", "Measured: refractive index 3.15 (single crystal, at 5300 nm, along c, 293 K).", "Measured: refractive index 3.1666 (single crystal, at 1600 nm, in the basal plane).", "Measured: refractive index 3.1549 (single crystal, at 4700 nm, along c).", "Measured: refractive index 3.1889 (at 2000 nm, along c, prism)."], "ground_state": {"method": "r²SCAN", "program": "dft", "energy_above_hull_meV_per_atom": 0, "magnetic_order": "none"}, "notes_on_the_results": {"notes": ["The k-points, the basis and the real-space grids leave an error of up to about 7% of the largest entry of χ⁽²⁾. That is the program's own bound, whose part from the k-points was 2 to 25 times the true error in our tests.", "The remaining notes are on the crystal's structure and ground state.", "Learned potentials relaxed some other structures of this formula and put them higher, and DFT didn't calculate them, so one may still be lower."]}, "run_times": {"this_property": ["r²SCAN DFPT Raman tensors and χ⁽²⁾ with their ground state (8 atoms, 5×5×5 k-mesh, 640-point k-mesh for the field's response in a reduced basis): 15 min on 16 vCPUs (AMD EPYC)."]}}